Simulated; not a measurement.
{"formula": "CaAuGa3", "space_group": "Cmcm", "property": "electric field gradients and quadrupole couplings", "method": {"name": "r²SCAN", "program": "dft", "known_error": "These runs use's own PAW data, which differ from the ground state's."}, "notes": ["The gradients are for atoms at rest. Vzz is the tensor's principal value of largest size. A coupling is the size of eQVzz/h, for the isotope's tabulated quadrupole moment Q (Stone, IAEA, INDC(NDS)-0833, 2021). A site's number counts its element's sites in the structure's order.", "Spin–orbit coupling is left out, which can move the gradients at and beside Au. In our tests it moved some heavy elements' by next to nothing, and Bi's in Bi₂Se₃ by over half."], "caution": "Some of these results are doubtful; see the notes after them.", "structure": {"cell": {"a": 5.936, "b": 11.287, "c": 5.907}, "sites": [["Ca", "4c", 0, 0.2497, 0.25], ["Au", "4c", 0, 0.8615, 0.25], ["Ga", "4c", 0, 0.639, 0.25], ["Ga", "8e", 0.2532, 0, 0]], "relaxed_in": "r²SCAN", "starting_structure": "a guess, made by putting other elements into another crystal's structure, and relaxing or resizing it with learned potentials"}, "values": {"sites": {"Ca": {"Vzz_1e21_V_per_m2": 1.93, "asymmetry": 0.01, "isotope": "43Ca", "quadrupole_coupling_size_MHz": 1.91, "highest_NQR_line_MHz": 0.409}, "Au": {"Vzz_1e21_V_per_m2": -13.8, "asymmetry": 0.33, "Vzz_axis": "along b (towards a neighbouring Ga)", "isotope": "197Au", "quadrupole_coupling_size_MHz": 182, "highest_NQR_line_MHz": 92.8}, "Ga1": {"Vzz_1e21_V_per_m2": -3.81, "asymmetry": 0.04, "isotope": "69Ga", "quadrupole_coupling_size_MHz": 15.8, "highest_NQR_line_MHz": 7.88}, "Ga2": {"Vzz_1e21_V_per_m2": -4.32, "asymmetry": 0.0, "isotope": "69Ga", "quadrupole_coupling_size_MHz": 17.8, "highest_NQR_line_MHz": 8.92}}}, "ground_state": {"method": "r²SCAN", "program": "dft", "energy_above_hull_meV_per_atom": 0, "magnetic_order": "none"}, "notes_on_the_results": {"notes": ["By Löwdin's projections in the DFT code, Au's d orbitals hold 9.56 electrons, and dxy + dx²−y² − (dxz + dyz)/2 − dz² is +0.01, with z along the axis of Vzz. These counts move charge from anions to cations, so they compare only between sites with like neighbours, and to about 0.03 electron. A positive imbalance makes Vzz more positive, but uneven p orbitals, which aren't counted, often outweigh it.", "The gradient at Au is less sure than the known error says. Those of linear gold(I) were 11 to 38% too small, and those of square-planar gold(III) up to 1.9 mm/s off, most of all where the measured one is near zero.", "At Ca, Ga1 and Ga2, a coarser mesh of k-points may change the gradient by up to a quarter, or by 0.04 × 10²¹ V/m² where it is small."]}, "run_times": {"this_property": ["r²SCAN single point with electric field gradients (10 atoms, 2,000 k-points): 1.9 min on 4 vCPUs (Intel Xeon).", "r²SCAN single point with electric field gradients on a coarser k-mesh as a check (10 atoms, 972 k-points): 78 s on 4 vCPUs (Intel Xeon).", "r²SCAN single point (10 atoms, 432 k-points): 32 s on 4 vCPUs (AMD EPYC).", "Together these used 15 vCPU-minutes."]}}